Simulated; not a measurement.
{"formula": "C2H4N4S", "space_group": "P2_1/c", "property": "orbital make-up of the electronic states", "method": {"name": "r²SCAN+rVV10, with Löwdin's projections of the states", "program": "our DFT code", "known_error": "In our tests on 61 crystals, our DFT code and VASP agreed within 0.05 eV on a centre and 1 point on a share nine times in ten, but another choice of orbitals often changes a share by 10 to 60% of itself, and typically moves a centre by 0.1 eV, or by 0.3 for an early metal's d and 0.7 for a metal's p."}, "notes": ["Our DFT code projects the states on free atoms' orbitals, made orthogonal by Löwdin's method, and our own script averages over energy, so counts and shares are approximate.", "A shell's centre is the mean energy of the middle 80% of its filled states, over all its element's atoms, and its marks are the means around their 10% and 90% points. Its count includes its share of the bonds, so a formally empty shell has one too.", "Energies are from the valence-band top, and states are counted down to −12 eV. A shell may have gaps between its marks, so its centre is a mean and needn't be a level. Weight in a distant band can pull a mark far out, and the centre too.", "The shares of the highest filled and the lowest empty state are means over any states that are degenerate with them. Those within 0.3 eV can differ, since a flatter band nearby can outweigh that state.", "The rest of the states lies in shells that aren't named, such as most elements' outer s, or in no orbital, as between the atoms.", "The remaining notes are on the crystal's structure and ground state.", "In a crystal of molecules, the gap in r²SCAN+rVV10 was typically 35 to 45% narrower than by G₀W₀ in our tests."], "caution": "Some of these results are doubtful; see the notes after them.", "structure": {"cell": {"a": 3.799, "b": 10.666, "c": 11.152, "beta": 107.19}, "sites": [["C", "4e", 0.0164, 0.1256, 0.3539], ["C", "4e", 0.3164, 0.5106, 0.3014], ["H", "4e", 0.193, 0.1047, 0.5437], ["H", "4e", 0.339, 0.2426, 0.4856], ["H", "4e", 0.3521, 0.6357, 0.7037], ["H", "4e", 0.347, 0.5881, 0.5549], ["N", "4e", 0.1753, 0.5204, 0.174], ["N", "4e", 0.1812, 0.1645, 0.4705], ["N", "4e", 0.2473, 0.599, 0.3743], ["N", "4e", 0.4856, 0.593, 0.6486], ["S", "4e", 0.0169, 0.2073, 0.2179]], "relaxed_in": "r²SCAN+rVV10", "starting_structure": "a measured one from the Crystallography Open Database"}, "values": {"filled_shells": {"C 2p": {"electrons_per_atom": 2.0, "centre_eV": -6.58, "lower_mark_eV": -10.6, "upper_mark_eV": -3.0}, "H 1s": {"electrons_per_atom": 0.5, "centre_eV": -8.14, "lower_mark_eV": -10.7, "upper_mark_eV": -5.6}, "N 2p": {"electrons_per_atom": 3.9, "centre_eV": -5.05, "lower_mark_eV": -10.0, "upper_mark_eV": -1.1}, "S 3p": {"electrons_per_atom": 3.7, "centre_eV": -3.87, "lower_mark_eV": -8.5, "upper_mark_eV": -0.4}}, "shares_within_0.3_eV_of_the_valence_band_top_percent": {"N 2p": 60, "S 3p": 28, "C 2p": 8, "H 1s": 1, "the rest": 3}, "shares_within_0.3_eV_of_the_conduction_band_bottom_percent": {"C 2p": 40, "N 2p": 26, "S 3p": 16, "H 1s": 3, "the rest": 15}, "shares_of_the_highest_filled_state_percent": {"N 2p": 63, "S 3p": 27, "C 2p": 7, "the rest": 3}, "shares_of_the_lowest_empty_state_percent": {"C 2p": 36, "N 2p": 25, "S 3p": 18, "H 1s": 3, "the rest": 18}}, "ground_state": {"method": "r²SCAN+rVV10", "program": "our DFT code", "energy_above_hull_meV_per_atom": 84, "magnetic_order": "none"}, "notes_on_the_results": {"notes": ["What a shell has below the lowest energy that is counted, as in the 2s bands of N, O and F, is left out, so its count can be short. That limit may run through a band here, so the marks and centres of C 2p and H 1s may depend on it."]}, "run_times": {"this_property": ["Our DFT code, r²SCAN+rVV10 single point with density of states (44 atoms, 63 k-points, 540-point k-mesh for the density of states): 2.0 min on 16 vCPUs (Intel Xeon)."]}}